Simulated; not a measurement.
{"material": "amorphous SiO₂/largely crystalline HfO₂ with an oxide layer of 75% Li and 25% Ca", "family": "dipole layers between amorphous silica and largely crystalline hafnia", "design": {"dopant": "Li", "codopant": "Ca", "share": 25}, "added_cations_1e14_per_cm2": {"Ca": 1.81, "Li": 5.44}, "method": "Learned potentials made this structure. NEP89 quenched the two films, and PET-MAD relaxed them, and then, with every mass set to 25 u, melted the middle of the stack at 5000 K, held it at 3200 K for 4.5 ps, cooled it to 1400 K in 9 ps and then to 100 K, and relaxed it. r²SCAN at 500 eV (PAW, Γ point, dipole correction) then relaxed it for up to 12 steps, towards 0.12 eV/Å. Atoms tagged 0 stayed where the potentials put them, and those tagged 2 moved as one body. The undoped stacks' and crystalline oxides' values were calculated beforehand in the DFT code, with the same PAW files. A threshold shift is the vacuum step of a blank, which is the same stack with a layer of HfO₂, less this stack's.", "check_against_measurements": "This method missed its check: for six elements, differences between mean shifts were 0.32 V off, where 0.25 was allowed and predicting no change gives 0.44. That supports a large change's direction, and not its size. The other quantities are unchecked. No measured shift was compared for Ca. No measured shift was compared for Li.", "limits": "There is no silicon channel, gate metal or fixed charge, and the layer was put at the interface by hand. The potentials have no explicit long-range electrostatics. PET-MAD's energies favour large dipoles more than r²SCAN's do, so it probably exaggerates differences between layers. The slab's free faces can set its gap. The melt's height is fixed by an assumed volume for each oxide, which the added thickness mostly repeats.", "note": "This is one small glass. Its step scatters from glass to glass by 0.6 to 1.2 V, depending on the layer, so only the mean of many is a prediction. A state's shares are as the DFT code divides it among the atoms, and another division would give other shares.", "zero_of_the_shifts": "The blank only adds HfO₂ to HfO₂, which should shift nothing, yet its vacuum step lies 0.26 ± 0.05 V from that of the stack with no layer, for an unknown cause. So the zero of these shifts is unsure by about that much, and those from the blank were mostly more negative than the measured ones.", "threshold_shift_of_all_cells_V": {"mean": -0.872, "standard_error": 0.086, "cells": 127, "mean_from_the_stack_with_no_layer": -0.613}, "r2SCAN": {"vacuum_step_hafnia_less_silica_eV": -0.546, "slab_gap_eV": 4.323, "highest_filled_state_shares": {"O": 0.94, "Si": 0.0, "Hf": 0.05, "Li": 0.0, "Ca": 0.01}, "lowest_empty_state_shares": {"O": 0.4, "Si": 0.0, "Hf": 0.59, "Li": 0.0, "Ca": 0.0}, "threshold_shift_V": -0.73, "largest_force_left_eV_per_angstrom": 0.561, "dopants": {"Ca": {"effective_coordination_number": 4.66, "oxygen_bond_angstrom": 2.394, "share_of_its_oxygens_on_Si": 0.56, "share_of_its_oxygens_on_Hf": 0.56}, "Li": {"effective_coordination_number": 3.35, "oxygen_bond_angstrom": 2.07, "share_of_its_oxygens_on_Si": 0.47, "share_of_its_oxygens_on_Hf": 0.53}}, "Si_O_Si_bridges": 43, "oxygens_on_one_Si": 10, "O_O_bonds": 0}, "structure_from_the_learned_potentials": {"cell_angstrom": [10.5, 10.5, 28.0], "elements": "O O O O O O Si O Si Si Si O O O O O Si Si Si O O O O O O Si Si Si O O O Si O O O O Si O O O O Si O O O O Si Si O O Si Si O O Si O O O O O Si Si Si Si O O O Si O O O Si O O Hf O O Hf Hf Hf O O O Hf O O O O Hf O O O Hf O O Hf O O O O Hf O Hf O O Hf O O O O O O Hf Hf Hf O Hf Hf O O O Hf Hf O Hf O O O Hf O Hf O O O O O O O O Hf Hf O O Hf Li O Li Ca O O Li Li O O Ca Li Li", "tags": "0100011001001011101011011001110111101000011011110111000011000001101010102222111211211221221221212221112212222111221111111222111212112121212222111111111111111", "positions_angstrom": [[2.609, 7.785, 8.403], [5.262, 6.49, 11.279], [5.663, 5.964, 8.62], [4.306, 8.141, 6.455], [8.296, 1.01, 6.292], [6.566, 8.715, 11.706], [9.394, 0.338, 12.445], [8.242, 5.737, 7.615], [5.286, 4.387, 8.554], [9.662, 3.058, 11.508], [10.488, 8.053, 6.569], [6.395, 3.799, 7.544], [1.041, 5.801, 13.542], [2.153, 3.563, 5.835], [3.217, 5.148, 12.091], [9.838, 10.246, 10.944], [2.643, 5.741, 13.578], [8.825, 5.439, 6.129], [1.27, 7.36, 9.227], [3.838, 4.085, 7.892], [3.922, 1.422, 9.096], [3.165, 7.318, 13.393], [0.274, 1.742, 6.125], [5.064, 4.059, 10.156], [5.228, 0.138, 13.02], [6.728, 1.001, 6.622], [0.624, 3.317, 6.369], [3.681, 0.64, 12.946], [7.597, 6.946, 9.965], [9.376, 2.181, 10.165], [6.477, 1.127, 8.25], [5.286, 0.563, 9.159], [8.551, 3.87, 12.253], [5.926, 0.498, 10.61], [5.554, 4.235, 12.734], [6.797, 8.0, 7.639], [1.083, 4.182, 9.417], [1.538, 8.068, 6.051], [9.853, 0.628, 8.319], [2.889, 5.972, 6.38], [6.051, 10.086, 6.198], [2.812, 8.671, 14.266], [1.372, 0.922, 9.904], [4.785, 4.361, 5.475], [3.31, 1.43, 11.59], [2.332, 3.302, 9.917], [2.737, 1.768, 10.134], [10.249, 0.854, 9.818], [9.567, 6.902, 5.831], [0.159, 4.186, 10.807], [6.404, 10.296, 11.968], [6.803, 7.131, 11.402], [9.976, 4.324, 5.799], [4.895, 9.647, 8.519], [7.15, 6.618, 8.432], [6.222, 2.207, 5.638], [1.402, 8.669, 15.003], [1.375, 5.736, 9.261], [7.487, 4.775, 5.366], [0.604, 3.731, 7.923], [3.409, 4.463, 6.358], [5.507, 8.925, 7.201], [6.265, 3.812, 5.924], [4.765, 4.925, 11.538], [1.324, 7.784, 10.766], [0.049, 7.833, 8.221], [10.119, 1.838, 12.54], [2.859, 7.511, 6.819], [7.568, 6.426, 12.594], [9.984, 9.557, 6.22], [7.776, 0.466, 12.495], [9.77, 0.587, 6.712], [9.016, 3.588, 20.62], [2.023, 8.839, 20.627], [7.266, 10.252, 21.106], [3.766, 1.193, 22.634], [5.52, 8.631, 17.679], [3.958, 9.674, 17.159], [0.64, 3.963, 17.09], [5.518, 2.34, 22.208], [3.339, 5.146, 14.908], [7.304, 5.746, 15.217], [3.772, 8.884, 22.585], [1.858, 1.325, 18.692], [4.043, 8.999, 15.236], [2.019, 6.117, 20.818], [7.269, 6.443, 22.63], [1.71, 5.775, 16.995], [7.268, 5.002, 21.104], [2.019, 3.589, 20.623], [9.204, 4.712, 16.915], [5.521, 3.586, 20.621], [3.768, 10.252, 21.109], [10.482, 7.674, 18.938], [9.018, 8.837, 20.624], [7.278, 4.575, 13.592], [0.27, 6.443, 22.632], [5.517, 0.865, 20.82], [7.269, 1.194, 22.63], [7.672, 7.669, 18.9], [9.07, 6.153, 18.392], [0.124, 2.462, 18.343], [9.017, 2.34, 22.205], [3.77, 3.634, 22.579], [3.753, 5.871, 18.936], [2.021, 7.588, 22.21], [2.019, 0.866, 20.819], [0.268, 1.194, 22.632], [3.77, 6.441, 22.63], [4.866, 0.972, 16.64], [4.916, 3.6, 16.492], [7.216, 5.232, 18.827], [0.268, 10.254, 21.108], [3.769, 5.002, 21.104], [9.1, 9.088, 18.318], [9.194, 0.255, 17.002], [3.397, 2.2, 16.015], [3.717, 5.13, 16.939], [7.594, 10.449, 19.022], [1.205, 2.779, 15.646], [2.73, 9.794, 13.002], [5.519, 7.589, 22.206], [2.018, 2.34, 22.208], [0.268, 8.885, 22.583], [5.803, 7.046, 18.778], [2.24, 0.628, 16.849], [7.313, 2.519, 17.737], [9.018, 0.864, 20.817], [1.8, 6.918, 18.765], [5.517, 8.837, 20.621], [6.953, 4.326, 16.682], [7.223, 3.174, 15.052], [5.519, 6.114, 20.815], [2.657, 3.251, 17.758], [7.266, 8.885, 22.58], [3.355, 1.611, 14.152], [7.268, 3.636, 22.582], [3.645, 0.286, 19.021], [0.266, 3.636, 22.579], [0.268, 5.004, 21.105], [9.019, 7.589, 22.209], [9.019, 6.116, 20.818], [0.278, 10.474, 19.037], [8.79, 1.537, 18.498], [5.559, 1.317, 18.628], [9.132, 7.632, 16.865], [6.615, 1.591, 15.998], [0.41, 0.434, 15.364], [5.514, 6.061, 17.004], [0.308, 5.167, 19.018], [6.225, 7.247, 15.684], [0.905, 9.222, 11.933], [10.03, 9.88, 13.519], [2.66, 8.308, 17.797], [10.294, 7.167, 14.985], [3.283, 7.446, 11.439], [0.619, 5.952, 11.694]]}, "structure_after_r2SCAN": {"cell_angstrom": [10.5, 10.5, 28.0], "elements": "O O O O O O Si O Si Si Si O O O O O Si Si Si O O O O O O Si Si Si O O O Si O O O O Si O O O O Si O O O O Si Si O O Si Si O O Si O O O O O Si Si Si Si O O O Si O O O Si O O Hf O O Hf Hf Hf O O O Hf O O O O Hf O O O Hf O O Hf O O O O Hf O Hf O O Hf O O O O O O Hf Hf Hf O Hf Hf O O O Hf Hf O Hf O O O Hf O Hf O O O O O O O O Hf Hf O O Hf Li O Li Ca O O Li Li O O Ca Li Li", "tags": "0100011001001011101011011001110111101000011011110111000011000001101010102222111211211221221221212221112212222111221111111222111212112121212222111111111111111", "positions_angstrom": [[2.609, 7.785, 8.403], [5.365, 6.518, 11.29], [5.663, 5.964, 8.62], [4.306, 8.141, 6.455], [8.296, 1.01, 6.292], [6.558, 8.764, 11.679], [9.396, 0.294, 12.427], [8.242, 5.737, 7.615], [5.286, 4.387, 8.554], [9.706, 3.034, 11.516], [10.488, 8.053, 6.569], [6.395, 3.799, 7.544], [1.118, 5.854, 13.494], [2.153, 3.563, 5.835], [3.288, 5.205, 12.047], [9.842, 10.227, 10.919], [2.704, 5.661, 13.568], [8.825, 5.439, 6.129], [1.274, 7.351, 9.223], [3.838, 4.085, 7.892], [3.925, 1.425, 9.029], [3.341, 7.193, 13.664], [0.274, 1.742, 6.125], [5.103, 4.07, 10.16], [5.22, 0.199, 13.01], [6.728, 1.001, 6.622], [0.624, 3.317, 6.369], [3.633, 0.519, 12.884], [7.636, 6.996, 9.925], [9.379, 2.169, 10.178], [6.477, 1.127, 8.25], [5.285, 0.567, 9.15], [8.599, 3.88, 12.209], [5.924, 0.548, 10.601], [5.653, 4.31, 12.742], [6.797, 8.0, 7.639], [1.117, 4.167, 9.415], [1.538, 8.068, 6.051], [9.853, 0.628, 8.319], [2.889, 5.972, 6.38], [6.051, 10.086, 6.198], [2.874, 8.641, 14.295], [1.368, 0.917, 9.863], [4.785, 4.361, 5.475], [3.322, 1.309, 11.508], [2.372, 3.285, 9.897], [2.748, 1.741, 10.085], [10.249, 0.851, 9.812], [9.567, 6.902, 5.831], [0.226, 4.134, 10.816], [6.392, 10.342, 11.962], [6.888, 7.195, 11.376], [9.976, 4.324, 5.799], [4.895, 9.647, 8.519], [7.15, 6.618, 8.432], [6.222, 2.207, 5.638], [1.449, 8.717, 14.968], [1.374, 5.727, 9.262], [7.487, 4.775, 5.366], [0.604, 3.731, 7.923], [3.409, 4.463, 6.358], [5.507, 8.925, 7.201], [6.265, 3.812, 5.924], [4.844, 4.964, 11.536], [1.324, 7.777, 10.758], [0.049, 7.833, 8.221], [10.147, 1.791, 12.542], [2.859, 7.511, 6.819], [7.784, 6.555, 12.508], [9.984, 9.557, 6.22], [7.787, 0.47, 12.486], [9.77, 0.587, 6.712], [9.295, 4.003, 20.318], [2.302, 9.254, 20.325], [7.545, 10.668, 20.803], [4.045, 1.608, 22.332], [6.101, 9.289, 17.209], [4.381, 10.206, 16.916], [0.926, 4.399, 16.817], [5.797, 2.755, 21.906], [3.403, 4.775, 14.741], [7.51, 5.998, 15.082], [4.051, 9.3, 22.283], [2.121, 1.756, 18.383], [4.041, 9.237, 15.176], [2.298, 6.532, 20.515], [7.548, 6.859, 22.327], [2.113, 6.208, 16.733], [7.547, 5.418, 20.802], [2.298, 4.005, 20.321], [9.532, 5.138, 16.668], [5.8, 4.001, 20.319], [4.046, 10.667, 20.807], [10.844, 8.142, 18.411], [9.297, 9.252, 20.321], [7.41, 4.722, 13.548], [0.548, 6.859, 22.33], [5.796, 1.281, 20.518], [7.547, 1.61, 22.328], [7.866, 8.041, 18.693], [9.32, 6.555, 18.134], [0.393, 2.924, 18.096], [9.296, 2.756, 21.903], [4.048, 4.05, 22.277], [3.96, 5.877, 18.752], [2.299, 8.004, 21.907], [2.297, 1.282, 20.517], [0.546, 1.61, 22.33], [4.049, 6.857, 22.328], [5.019, 1.4, 16.059], [5.266, 3.979, 16.431], [7.563, 5.567, 18.56], [0.547, 10.669, 20.806], [4.047, 5.418, 20.801], [9.284, 9.487, 17.988], [9.426, 0.644, 16.717], [3.466, 2.647, 15.593], [4.08, 5.488, 16.816], [7.907, 10.826, 18.77], [1.314, 3.074, 15.42], [2.852, 9.554, 12.833], [5.798, 8.004, 21.903], [2.297, 2.755, 21.905], [0.546, 9.3, 22.281], [5.918, 7.787, 18.469], [2.442, 0.93, 16.622], [7.549, 2.871, 17.676], [9.297, 1.279, 20.515], [2.153, 7.334, 18.509], [5.795, 9.253, 20.318], [7.211, 4.659, 16.627], [7.556, 3.408, 15.01], [5.798, 6.53, 20.513], [2.891, 3.533, 17.426], [7.545, 9.301, 22.278], [3.023, 1.435, 14.02], [7.547, 4.052, 22.279], [3.976, 0.785, 18.714], [0.544, 4.052, 22.276], [0.547, 5.42, 20.803], [9.298, 8.004, 21.906], [9.298, 6.531, 20.516], [0.496, 10.92, 18.752], [9.12, 1.912, 18.278], [5.751, 2.337, 18.679], [9.12, 7.989, 16.565], [6.879, 1.868, 15.886], [0.671, 0.785, 15.111], [5.743, 6.577, 16.836], [0.627, 5.641, 18.728], [7.084, 7.682, 15.784], [0.961, 9.229, 11.818], [10.051, 9.807, 13.462], [3.795, 8.41, 18.048], [10.144, 7.5, 14.575], [3.382, 7.594, 11.613], [0.694, 5.945, 11.658]]}, "run_times": ["melt and quench of 2 cells with the learned potential PET-MAD, 64 runs (157 atoms): 1,968 to 5,883 s each on 4 vCPUs (AMD EPYC, Intel Xeon).", "r²SCAN relaxation, 127 runs (157 atoms): 94 to 970 s each on 16 vCPUs (AMD EPYC, Intel Xeon).", "HSE06 single point, 4 runs (157 atoms): 369 to 795 s each on 16 vCPUs (AMD EPYC, Intel Xeon)."]}